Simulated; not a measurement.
{"formula": "C4H5N3O5", "space_group": "Cmc2_1", "property": "refractive index and optical absorption", "method": {"name": "r²SCAN+rVV10 by independent particles, moved to HSE06's gap, without excitons, local fields, phonons or spin–orbit coupling", "program": "dft", "known_error": "In our tests on three crystals of molecules or rare-gas atoms the refractive index was 6 to 9% too high, partly because their relaxed cells are denser than the measured ones."}, "notes": ["Local fields, which are strong in a molecule or a molecular ion, would lower the index most along its bonds, and can halve the birefringence, though they hardly changed a carbonate's.", "The onsets rest on HSE06's gap, which is too narrow in such crystals, and leave out excitons, which lower a real edge and so take back much of that error, or reverse it. In our two tests, that gap lay 0.3 and 0.4 eV above the measured edge of absorption.", "The remaining notes are on the crystal's structure and ground state.", "In a crystal of molecules, the gap in r²SCAN+rVV10 was typically 35 to 45% narrower than by G₀W₀ in our tests."], "structure": {"cell": {"a": 5.858, "b": 14.132, "c": 7.52}, "sites": [["C", "4a", 0, 0.0701, 0], ["C", "4a", 0, 0.2158, 0.1756], ["C", "4a", 0, 0.2208, 0.8375], ["C", "4a", 0, 0.2706, 0.0094], ["H", "4a", 0, 0.0811, 0.2734], ["H", "4a", 0, 0.088, 0.7283], ["H", "4a", 0, 0.3642, 0.4059], ["H", "4a", 0, 0.3882, 0.607], ["H", "4a", 0, 0.4827, 0.9343], ["O", "4a", 0, 0.0169, 0.497], ["O", "4a", 0, 0.2501, 0.3247], ["O", "4a", 0, 0.259, 0.6925], ["O", "4a", 0, 0.4143, 0.8878], ["O", "4a", 0, 0.4174, 0.49], ["N", "4a", 0, 0.1192, 0.1569], ["N", "4a", 0, 0.1231, 0.8476], ["N", "4a", 0, 0.3617, 0.0329]], "relaxed_in": "r²SCAN+rVV10", "starting_structure": "a measured one from the Crystallography Open Database"}, "values": {"refractive_index_at_long_wavelengths": 1.73, "electronic_permittivity": 2.99, "refractive_index_at_589_nm": 1.77, "refractive_index_at_589_nm_by_polarisation": {"along a": 1.45, "along b": 2.04, "along c": 1.78}, "birefringence_at_long_wavelengths": 0.527, "birefringence_at_589_nm": 0.596, "abbe_number": 22, "onset_of_direct_absorption_at_1_per_μm_eV": 4.2, "onset_above_band_gap_eV": 0.49, "onset_of_direct_absorption_at_10_per_μm_eV": 4.29, "direct_absorption_at_589_nm_per_μm": 0, "efficiency_of_an_ideal_solar_cell_0.5_μm_thick_by_direct_absorption_percent": 0.0}, "ground_state": {"method": "r²SCAN+rVV10", "program": "dft", "energy_above_hull_meV_per_atom": 207, "magnetic_order": "none"}, "notes_on_the_results": {"notes": ["Every transition is moved up by 1.29 eV, which makes the least direct gap 3.73 eV, as in HSE06. That is also its band gap, to within 0.02 eV.", "The transition across r²SCAN+rVV10's least direct gap, at Γ, is forbidden or nearly so: its Kane energy 2|p|²/m is under 0.01 eV. The first transition at that point whose mean Kane energy is 1 eV or more lies 1.66 eV higher.", "Direct absorption that is under 1 per μm, but can still matter in a thick piece, begins at the least direct gap of 3.73 eV.", "Some polarisation reaches 1 per μm at 4.09 eV, and at 4.70 eV all of them do, a spread of 0.61 eV. By axis, it is first reached at 4.22 eV along a, 4.09 eV along b and 4.56 eV along c.", "Up to 11 eV, the mean ε₂, smoothed by 0.1 eV, has peaks of 3.6 at 5.4 eV and 3.3 at 8.4 eV.", "The remaining notes are on the crystal's structure and ground state.", "Its volume ends 5% smaller than in the measured structure from which it began. The calculation leaves out thermal and zero-point expansion."]}, "run_times": {"this_property": ["HSE06 single point with band energies (34 atoms, 36 k-points, bands at 3 k-points): 25 s on 16 vCPUs (AMD EPYC).", "r²SCAN+rVV10 single point with independent-particle optics (34 atoms, 48 k-points, 145 bands, k·p interpolation between the k-points): 53 s on 4 vCPUs (AMD EPYC).", "r²SCAN+rVV10 single point with independent-particle optics (34 atoms, 48 k-points, 1 k-point for the optics, 44 empty bands): 31 s on 4 vCPUs (AMD EPYC).", "Together these used 12 vCPU-minutes."]}}